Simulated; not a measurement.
{"series": "on α-cristobalite SiO₂(101) with 4.9 single silanols per nm²: first a precursor of Zr binds at O–H and loses NMe₂ as HNMe₂; and in this step H₂O₂ replaces the grafted group's NMe₂ with OOH, releasing HNMe₂", "what_changes": "the rest of the precursor", "about": "These values are gathered from the members' own records, and the series may have further members that aren't given here. A pair of members is compared in the methods that have both. The methods disagree on it if two put it in opposite orders, each by more than any stated margin, and it's otherwise too close to tell if one is within that margin. Signs are counted likewise. A percentage is null where the mean size is within the margin. Agreement between methods doesn't show that they're right.", "quantities": [{"quantity": "the adsorption energy, in eV", "methods_and_checks": [{"for": ["Zr(NMe₂)₄"], "about": "Plane-wave PAW DFT on slabs in VASP 6.6.1, with no zero-point terms. A learned potential proposed the structures, r²SCAN+rVV10 converged them, and any other method is a single point on those. This sort of step missed our check against measurements. Against 4 measured apparent activation energies, of silanes with silica's OH and of water with Al–CH₃, with zero-point terms added, r²SCAN+rVV10 was off by 0.27 eV on average (31% of their mean size), and too low in 2. On the same structures the error was 0.26 eV (30%) in HSE06-D3(BJ), 0.28 eV (33%) in rev-vdW-DF2, 0.48 eV (56%) in RPBE. Of 5 differences over 0.3 eV between those cases, r²SCAN+rVV10 had the right sign in 3, and was off by 0.45 eV (55%) on average. One reference was measured in supercritical CO₂, and one is our slope through two measured rates. No barrier of a metal precursor, or on a nitride, was checked. As a rough test of energies, one molecule's ligand exchanges in r²SCAN+rVV10 released this share of a whole cycle's measured heat, which includes the film's condensation: 72% for Al₂O₃. These checks, and any counts of repeated searches, are from calculations in our DFT code, another code. On our DFT code's structures for 81 cases, VASP's barriers and energies differed from that code's by a mean 0.016 eV in r²SCAN+rVV10 (1.4% of their mean size), by 0.009 eV or less in HSE06-D3(BJ) and RPBE (under 1%), and by 0.031 eV in rev-vdW-DF2 (3%). In the 38 quickest of 64 cases that were repeated whole, r²SCAN+rVV10's values differed by a median 0.013 eV (1%). But three of those searches ended with another path or site, and had values up to fourfold, or 1.5 eV, apart. RPBE has no dispersion term, so can put a state that dispersion binds, as it does a large adsorbed molecule, far too high. The methods' agreement is therefore also counted without it."}, {"for": ["ZrCp(NMe₂)₃"], "about": "Plane-wave PAW DFT on slabs in VASP 6.6.1, with no zero-point terms. A learned potential proposed the structures, r²SCAN+rVV10 converged them, and any other method is a single point on those. This sort of step missed our check against measurements. Against 4 measured apparent activation energies, of silanes with silica's OH and of water with Al–CH₃, with zero-point terms added, r²SCAN+rVV10 was off by 0.27 eV on average (31% of their mean size), and too low in 2. On the same structures the error was 0.26 eV (30%) in HSE06-D3(BJ), 0.28 eV (33%) in rev-vdW-DF2, 0.48 eV (56%) in RPBE. Of 5 differences over 0.3 eV between those cases, r²SCAN+rVV10 had the right sign in 3, and was off by 0.45 eV (55%) on average. One reference was measured in supercritical CO₂, and one is our slope through two measured rates. No barrier of a metal precursor, or on a nitride, was checked. As a rough test of energies, one molecule's ligand exchanges in r²SCAN+rVV10 released this share of a whole cycle's measured heat, which includes the film's condensation: 72% for Al₂O₃. These checks, and any counts of repeated searches, are from calculations in our DFT code, another code. On our DFT code's structures for 81 cases, VASP's barriers and energies differed from that code's by a mean 0.016 eV in r²SCAN+rVV10 (1.4% of their mean size), by 0.009 eV or less in HSE06-D3(BJ) and RPBE (under 1%), and by 0.031 eV in rev-vdW-DF2 (3%). In the 38 quickest of 64 cases that were repeated whole, r²SCAN+rVV10's values differed by a median 0.013 eV (1%). But three of those searches ended with another path or site, and had values up to fourfold, or 1.5 eV, apart. RPBE has no dispersion term, so can put a state that dispersion binds, as it does a large adsorbed molecule, far too high. The methods' agreement is therefore also counted without it. A value “on a cluster” is a hybrid's on the slab, corrected to the named method on a cluster that is cut from it, and so isn't independent of that hybrid's."}], "members": [{"member": "Zr(NMe₂)₄", "note": "Its own record lists a doubt. It counts from a metastable form of the surface, which other members may not. Its path starts with one bond already parted, for which no saddle was located.", "r²SCAN+rVV10": -0.74, "HSE06-D3(BJ)": -0.53, "rev-vdW-DF2": -0.62, "RPBE": 0.07}, {"member": "ZrCp(NMe₂)₃", "note": "Its own record lists a doubt.", "r²SCAN+rVV10": -0.54, "HSE06-D3(BJ)": -0.26, "rev-vdW-DF2": -0.38, "RPBE": 0.55, "ωB97M-V on a cluster": -0.33}], "agreement": {"margin": 0.03, "all methods but RPBE and ωB97M-V on a cluster": {"on_each_member's_sign": {"agree": 2, "disagree": 0}, "on_each_pair's_order": {"agree": 1, "disagree": 0}}, "all methods": {"on_each_member's_sign": {"agree": 0, "disagree": 2}, "on_each_pair's_order": {"agree": 1, "disagree": 0}}, "HSE06-D3(BJ) against r²SCAN+rVV10": {"on_each_member's_sign": {"agree": 2, "disagree": 0}, "on_each_pair's_order": {"agree": 1, "disagree": 0}, "mean_difference": 0.245, "mean_absolute_difference_as_percent_of_the_mean_size": 38.3, "mean_absolute_difference_in_changes_between_members_as_percent_of_their_mean_size": 35.0}, "rev-vdW-DF2 against r²SCAN+rVV10": {"on_each_member's_sign": {"agree": 2, "disagree": 0}, "on_each_pair's_order": {"agree": 1, "disagree": 0}, "mean_difference": 0.14, "mean_absolute_difference_as_percent_of_the_mean_size": 21.9, "mean_absolute_difference_in_changes_between_members_as_percent_of_their_mean_size": 20.0}, "RPBE against r²SCAN+rVV10": {"on_each_member's_sign": {"agree": 0, "disagree": 2}, "on_each_pair's_order": {"agree": 1, "disagree": 0}, "mean_difference": 0.95, "mean_absolute_difference_as_percent_of_the_mean_size": 148.4, "mean_absolute_difference_in_changes_between_members_as_percent_of_their_mean_size": 140.0}}}, {"quantity": "the reaction energy, in eV", "methods_and_checks": [{"for": ["Zr(NMe₂)₄"], "about": "Plane-wave PAW DFT on slabs in VASP 6.6.1, with no zero-point terms. A learned potential proposed the structures, r²SCAN+rVV10 converged them, and any other method is a single point on those. This sort of step missed our check against measurements. Against 4 measured apparent activation energies, of silanes with silica's OH and of water with Al–CH₃, with zero-point terms added, r²SCAN+rVV10 was off by 0.27 eV on average (31% of their mean size), and too low in 2. On the same structures the error was 0.26 eV (30%) in HSE06-D3(BJ), 0.28 eV (33%) in rev-vdW-DF2, 0.48 eV (56%) in RPBE. Of 5 differences over 0.3 eV between those cases, r²SCAN+rVV10 had the right sign in 3, and was off by 0.45 eV (55%) on average. One reference was measured in supercritical CO₂, and one is our slope through two measured rates. No barrier of a metal precursor, or on a nitride, was checked. As a rough test of energies, one molecule's ligand exchanges in r²SCAN+rVV10 released this share of a whole cycle's measured heat, which includes the film's condensation: 72% for Al₂O₃. These checks, and any counts of repeated searches, are from calculations in our DFT code, another code. On our DFT code's structures for 81 cases, VASP's barriers and energies differed from that code's by a mean 0.016 eV in r²SCAN+rVV10 (1.4% of their mean size), by 0.009 eV or less in HSE06-D3(BJ) and RPBE (under 1%), and by 0.031 eV in rev-vdW-DF2 (3%). In the 38 quickest of 64 cases that were repeated whole, r²SCAN+rVV10's values differed by a median 0.013 eV (1%). But three of those searches ended with another path or site, and had values up to fourfold, or 1.5 eV, apart. RPBE has no dispersion term, so can put a state that dispersion binds, as it does a large adsorbed molecule, far too high. The methods' agreement is therefore also counted without it."}, {"for": ["ZrCp(NMe₂)₃"], "about": "Plane-wave PAW DFT on slabs in VASP 6.6.1, with no zero-point terms. A learned potential proposed the structures, r²SCAN+rVV10 converged them, and any other method is a single point on those. This sort of step missed our check against measurements. Against 4 measured apparent activation energies, of silanes with silica's OH and of water with Al–CH₃, with zero-point terms added, r²SCAN+rVV10 was off by 0.27 eV on average (31% of their mean size), and too low in 2. On the same structures the error was 0.26 eV (30%) in HSE06-D3(BJ), 0.28 eV (33%) in rev-vdW-DF2, 0.48 eV (56%) in RPBE. Of 5 differences over 0.3 eV between those cases, r²SCAN+rVV10 had the right sign in 3, and was off by 0.45 eV (55%) on average. One reference was measured in supercritical CO₂, and one is our slope through two measured rates. No barrier of a metal precursor, or on a nitride, was checked. As a rough test of energies, one molecule's ligand exchanges in r²SCAN+rVV10 released this share of a whole cycle's measured heat, which includes the film's condensation: 72% for Al₂O₃. These checks, and any counts of repeated searches, are from calculations in our DFT code, another code. On our DFT code's structures for 81 cases, VASP's barriers and energies differed from that code's by a mean 0.016 eV in r²SCAN+rVV10 (1.4% of their mean size), by 0.009 eV or less in HSE06-D3(BJ) and RPBE (under 1%), and by 0.031 eV in rev-vdW-DF2 (3%). In the 38 quickest of 64 cases that were repeated whole, r²SCAN+rVV10's values differed by a median 0.013 eV (1%). But three of those searches ended with another path or site, and had values up to fourfold, or 1.5 eV, apart. RPBE has no dispersion term, so can put a state that dispersion binds, as it does a large adsorbed molecule, far too high. The methods' agreement is therefore also counted without it. A value “on a cluster” is a hybrid's on the slab, corrected to the named method on a cluster that is cut from it, and so isn't independent of that hybrid's."}], "members": [{"member": "Zr(NMe₂)₄", "note": "Its own record lists a doubt. It counts from a metastable form of the surface, which other members may not.", "r²SCAN+rVV10": -1.14, "HSE06-D3(BJ)": -0.99, "rev-vdW-DF2": -1.06, "RPBE": -1.16}, {"member": "ZrCp(NMe₂)₃", "note": "Its own record lists a doubt.", "r²SCAN+rVV10": -1.0, "HSE06-D3(BJ)": -0.87, "rev-vdW-DF2": -0.95, "RPBE": -1.13}], "agreement": {"margin": 0.03, "all methods but RPBE": {"on_each_member's_sign": {"agree": 2, "disagree": 0}, "on_each_pair's_order": {"agree": 1, "disagree": 0}}, "all methods": {"on_each_member's_sign": {"agree": 2, "disagree": 0}, "on_each_pair's_order": {"agree": 0, "disagree": 0, "too_close_to_tell": 1}}, "HSE06-D3(BJ) against r²SCAN+rVV10": {"on_each_member's_sign": {"agree": 2, "disagree": 0}, "on_each_pair's_order": {"agree": 1, "disagree": 0}, "mean_difference": 0.14, "mean_absolute_difference_as_percent_of_the_mean_size": 13.1, "mean_absolute_difference_in_changes_between_members_as_percent_of_their_mean_size": 14.3}, "rev-vdW-DF2 against r²SCAN+rVV10": {"on_each_member's_sign": {"agree": 2, "disagree": 0}, "on_each_pair's_order": {"agree": 1, "disagree": 0}, "mean_difference": 0.065, "mean_absolute_difference_as_percent_of_the_mean_size": 6.1, "mean_absolute_difference_in_changes_between_members_as_percent_of_their_mean_size": 21.4}, "RPBE against r²SCAN+rVV10": {"on_each_member's_sign": {"agree": 2, "disagree": 0}, "on_each_pair's_order": {"agree": 0, "disagree": 0, "too_close_to_tell": 1}, "mean_difference": -0.075, "mean_absolute_difference_as_percent_of_the_mean_size": 7.0, "mean_absolute_difference_in_changes_between_members_as_percent_of_their_mean_size": 78.6}}}]}